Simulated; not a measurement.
{"formula": "Sb3NS3", "space_group": "P6_3/m", "property": "band gap", "method": {"name": "HSE06, without phonons or spin–orbit coupling, but for the values that name the coupling", "program": "dft", "known_error": "In our tests on 150 semiconductors to which it gave 1 to 4 eV, HSE06 missed the measured gap by 0.3 eV on average, and was up to about 1 eV too narrow in ionic ones."}, "notes": ["HSE06's band edges were sought on its k-mesh, at points where the ground state's bands lie at or near their edges, and where its own levels pointed to a narrower gap. So a place that symmetry doesn't fix is usually taken from those bands, and is only rough.", "The change that spin–orbit coupling makes to the gap is from HSE06 made self-consistent with it.", "Coordinates of k are in the reciprocal axes of the conventional cell."], "structure": {"cell": {"a": 8.524, "c": 5.542}, "sites": [["Sb", "6h", 0.1032, 0.4194, 0.25], ["N", "2c", "1/3", "2/3", 0.25], ["S", "6h", 0.3928, 0.334, 0.25]], "relaxed_in": "r²SCAN+rVV10", "starting_structure": "a calculated one from the Alexandria database"}, "values": {"band_gap_eV": 1.27, "gap_type": "indirect", "valence_top_at": "near k = (0.35, 0.29, 0.45)", "conduction_bottom_at": "near k = (0.49, 0, 0.44)", "least_direct_gap_eV": 1.32, "least_direct_gap_at": "near k = (0.44, 0.09, 0.44)", "band_gap_with_spin_orbit_eV": 1.25, "least_direct_gap_with_spin_orbit_eV": 1.29}, "ground_state": {"method": "r²SCAN+rVV10", "program": "dft", "energy_above_hull_meV_per_atom": 103, "band_gap_eV": 0.96, "band_gap_with_spin_orbit_eV": 0.93, "magnetic_order": "none"}, "notes_on_the_results": {"notes": ["At their nearest, the two edges' k-points lie 0.21 Å⁻¹ apart."]}, "run_times": {"this_property": ["HSE06 single point with band energies, 2 runs (14 atoms): 16 s (12 k-points, bands at 3 k-points) and 52 s (80 k-points, bands at 7 k-points) on 16 vCPUs (AMD EPYC).", "HSE06+SOC single point with band energies (14 atoms, 12 k-points, bands at 3 k-points): 2.0 min on 16 vCPUs (AMD EPYC).", "Together these used 50 vCPU-minutes."]}}